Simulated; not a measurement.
{"formula": "CdGa4As4Se", "space_group": "R3m", "property": "self-trapping of a carrier as a small polaron", "of": {"carrier": "electron"}, "method": {"name": "r²SCAN supercell at one k-point, searched from several distortions in PBEsol, with the carrier's self-interaction avoided by taking its energy from an orbital of the distorted, neutral cell and its forces from a run with a twentieth of it", "program": "VASP 6.6.1, with our DFT code for the permittivities", "known_error": "In 34 cases in oxides and halides, of which only three were free holes, it agreed with measurement on whether a carrier traps itself."}, "notes": ["A starting distortion around a single atom was calculated for Ga, and for no other element. A lower state may have been missed, since the starting structures covered three of the four sites of Ga.", "Only a few of the crystal's bonds and sites were distorted, so a trap elsewhere isn't ruled out."], "values": {"trapping_energy_eV": 0.0}, "structure": {"cell": {"a": 4.042, "c": 50.452}, "sites": [["Cd", "3a", 0, 0, 0], ["Ga", "3a", 0, 0, 0.1964], ["Ga", "3a", 0, 0, 0.4004], ["Ga", "3a", 0, 0, 0.5941], ["Ga", "3a", 0, 0, 0.7984], ["As", "3a", 0, 0, 0.0513], ["As", "3a", 0, 0, 0.2453], ["As", "3a", 0, 0, 0.4493], ["As", "3a", 0, 0, 0.8473], ["Se", "3a", 0, 0, 0.6422]], "relaxed_in": "r²SCAN", "starting_structure": "a calculated one from the Materials Project"}, "ground_state": {"method": "r²SCAN", "program": "our DFT code", "energy_above_hull_meV_per_atom": 24, "magnetic_order": "none"}, "notes_on_the_results": {"notes": ["The supercell has 70 atoms, and its images lie 10.7 Å apart. In that cell, at one mean-value k-point, away from Γ, VASP relaxed four starting distortions with PBEsol, in which none bound the electron, and then the likeliest of them with r²SCAN. In r²SCAN, at that k-point, the undistorted cell's lowest empty orbital is 54% on Ga, 32% on As, 8% on Cd and 6% on Se, counting only what lies within spheres about the atoms, which would miss much of it if it is s-like.", "No self-trapped electron was found. From the likeliest starting structure it spread too far to count as localised in both functionals, even when the forces that it exerts on the atoms were artificially increased. So the trapping energy is given as 0. A large polaron, wider than the cell, isn't ruled out.", "The remaining notes are on the crystal's structure and ground state.", "At its size, the gap in r²SCAN is typically 20 to 40% too narrow, by our tests, and can be under half the real one."]}, "run_times": {"this_property": ["Our DFT code, r²SCAN single point (10 atoms, 49 k-points): 10 s on 4 vCPUs (AMD EPYC).", "Our DFT code, r²SCAN DFPT Γ-point phonons, permittivity and Born charges with their ground state (10 atoms, 196 k-points, further k-points of its own for the field's response): 2.5 min on 16 vCPUs (AMD EPYC)."]}}